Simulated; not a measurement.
{"formula": "Mg6IrIn2", "space_group": "Immm", "property": "plasma frequency and Fermi velocity", "method": {"name": "r²SCAN", "program": "The DFT code and BoltzTraP2 26.3.1", "known_error": "In our tests on 28 metals, its plasma frequencies missed the measured ones by 13% in the median and were mostly too high, most of all in the magnets Fe and FeSn, at 1.7 and 2.6 times the measured."}, "notes": ["BoltzTraP2 interpolated the bands from 192 irreducible k-points. The sums over the Fermi surface are at 300 K, without spin–orbit coupling. The plasma frequency is Drude's, unscreened. All electrons are taken to have one mean free path λ, which isn't calculated. Correlations that make electrons heavier are left out."], "structure": {"cell": {"a": 4.846, "b": 8.033, "c": 9.896}, "sites": [["Mg", "4g", 0, 0.1742, 0], ["Mg", "8l", 0, 0.201, 0.3501], ["Ir", "2b", 0, 0.5, 0.5], ["In", "4j", 0.5, 0, 0.2976]], "relaxed_in": "r²SCAN", "starting_structure": "a calculated one from the Alexandria database"}, "values": {"plasma_frequency_eV": 4.9, "rms_fermi_velocity_1e5_m_per_s": 7.29, "resistivity_times_mean_free_path_1e-16_ohm_m2": 15.4, "lowest_plasma_frequency_eV": 4.4, "highest_plasma_frequency_eV": 5.14, "resistivity_times_mean_free_path_along_best_axis_1e-16_ohm_m2": 13.7, "resistivity_times_mean_free_path_along_worst_axis_1e-16_ohm_m2": 19.1}, "ground_state": {"method": "r²SCAN", "program": "dft", "energy_above_hull_meV_per_atom": 109, "magnetic_order": "none"}, "notes_on_the_results": {"notes": ["The plasma frequency is 5.14 eV along a, 5.11 along c and 4.40 along b, with a root mean square of 4.90. On their own k-mesh, these sums have 0.37 states per eV and atom at the Fermi level.", "The resistivity times λ is 13.7 × 10⁻¹⁶ Ω m² along a, 14.4 along c and 19.1 along b, with a harmonic mean of 15.4.", "The remaining notes are on the crystal's structure and ground state.", "The crystal lies 109 meV per atom above another structure of this formula, one built by analogy with a form of Mg₆RhIn₂, in space group P-62m."]}, "run_times": {"this_property": ["r²SCAN single point with band energies (9 atoms, 256 k-points, bands at 71 k-points): 9 s on 4 vCPUs (AMD EPYC).", "r²SCAN single point with band energies, 2 runs (9 atoms, 256 k-points): 7 s (bands at 192 k-points) and 14 s (bands at 320 k-points) on 16 vCPUs.", "BoltzTraP2, band interpolation and Boltzmann transport, 2 runs (9 atoms, 6 bands): 8 s (192 irreducible k-points) and 9 s (71 irreducible k-points) on 4 vCPUs (AMD EPYC).", "Together these used 7.3 vCPU-minutes."]}}